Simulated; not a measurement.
{"formula": "Mg5CdO6", "space_group": "C2/m", "property": "relaxed structure and formation energy", "method": {"name": "r²SCAN", "program": "dft", "known_error": "On oxides and halides in our tests, it missed measured formation enthalpies by 0.07 eV per atom and volumes by 1% on average. Its competing phases and elements may have used any of our builds. Put on one zero, their energies agreed within 0.13 meV per atom in nine of ten, but about one magnetic run in fifty ended in another state."}, "notes": ["A learned potential took the relaxation's first steps, and DFT finished it. No distortion of lower symmetry was looked for, except any that an order of spins or orbitals brings, so the crystal may be unstable against one.", "The hull is built from a list of measured and predicted phases of these elements, in the same method. Most of those were relaxed by a learned potential and then loosely by DFT, which in a few left the potential's cell as it was.", "A label such as Mg1 counts that element's sites, in the structure's order.", "The formation energy is relative to hcp Mg, hcp Cd and O₂ molecules.", "Our list of phases has no other structure of this formula, so none was compared.", "The gap in r²SCAN is typically 20 to 30% too narrow, by our tests."], "values": {"formation_energy_eV_per_atom": -2.632, "energy_above_hull_meV_per_atom": 55, "cohesive_energy_eV_per_atom": 4.85, "band_gap_eV": 3.66, "gap_is_direct": false, "least_direct_gap_eV": 4.08, "density_g_per_cm3": 4.56, "volume_Å3_per_atom": 10.0, "magnetic_order": "none", "dimensions_of_bonding": 3, "is_polar": false, "nearest_neighbours_Å": {"Mg–O": 2.03, "Cd–O": 2.26}, "neighbours": {"Mg1": "6 O (2 at 2.03 and 4 at 2.18 Å) [MgO₆ octahedron, angles 84 to 96°]", "Mg2": "6 O (2 at 2.05, 2 at 2.15 and 2 at 2.19 Å) [MgO₆ octahedron, angles 87 to 96°]", "Mg3": "6 O (4 at 2.13 and 2 at 2.17 Å) [MgO₆ octahedron, angles 87 to 96°]", "Cd": "6 O (4 at 2.26 and 2 at 2.28 Å) [CdO₆ octahedron]", "O1": "5 Mg (1 at 2.03, 2 at 2.15 and 2 at 2.17 Å) and 1 Cd at 2.28 Å", "O2": "5 Mg at 2.05 to 2.19 Å and 1 Cd at 2.26 Å"}, "shortest_distances_of_other_pairs_Å": {"Mg–Cd": 3.04, "Mg–Mg": 3.04}, "lowest_mixture_of_other_formulas": [{"formula": "MgO", "space_group": "Fm-3m", "share_of_atoms": 0.833, "formation_energy_eV_per_atom": -2.973, "structure_is_from": "the Materials Project"}, {"formula": "CdO", "space_group": "Fm-3m", "share_of_atoms": 0.167, "formation_energy_eV_per_atom": -1.257, "structure_is_from": "the Materials Project"}], "energy_above_that_mixture_meV_per_atom": 55}, "structure": {"cell": {"a": 5.284, "b": 9.145, "c": 5.275, "beta": 109.63}, "sites": [["Mg", "2a", 0, 0, 0], ["Mg", "4g", 0, 0.3331, 0], ["Mg", "4h", 0, 0.1675, 0.5], ["Cd", "2d", 0, 0.5, 0.5], ["O", "4i", 0.2371, 0, 0.7657], ["O", "8j", 0.2373, 0.1761, 0.2434]], "relaxed_in": "r²SCAN", "before_relaxation": {"source": "a calculated one from the Alexandria database", "space_group": "C2/m", "cell": {"a": 5.353, "b": 9.259, "c": 5.344, "beta": 109.76}, "sites": [["Mg", "2a", 0, 0, 0], ["Mg", "4g", 0, 0.3336, 0], ["Mg", "4h", 0, 0.1674, 0.5], ["Cd", "2d", 0, 0.5, 0.5], ["O", "4i", 0.2366, 0, 0.7666], ["O", "8j", 0.2368, 0.1764, 0.2432]]}}, "notes_on_the_results": {"notes": ["Through their 6 O, Mg1 and Mg2 each share edges with 10 Mg and 2 Cd, and corners with 4 Mg (Mg–O–Mg 173 to 175°) and 2 Cd. Through its 6 O, Mg3 shares edges with 9 Mg and 3 Cd, and corners with 6 Mg (Mg–O–Mg 173 to 175°). Through its 6 O, Cd shares edges with 12 Mg, and corners with 6 Mg.", "The relaxed crystal is itself among the listed phases, one from Alexandria.", "No moments survive from a start with parallel spins.", "The band gap is indirect, from the zone-boundary point k = (0, 1, 0) to Γ. The least direct gap lies at Γ. Here k is in the reciprocal axes of the conventional cell."]}, "run_times": {"relaxation_and_ground_state": ["The learned potential PET-MAD, first guess at the structure, which DFT may not use (12 atoms): 11 s on 4 vCPUs (AMD EPYC).", "r²SCAN single point, 2 runs (12 atoms): 10 s (100 k-points, spin-polarised) and 12 s (288 k-points) on 4 vCPUs (AMD EPYC).", "r²SCAN relaxation (12 atoms, 100 k-points, 5 steps): 5 s on 16 vCPUs (AMD EPYC).", "r²SCAN single point with band energies (12 atoms, 100 k-points, bands at 150 k-points): 6 s on 16 vCPUs (AMD EPYC).", "r²SCAN single point with band energies (12 atoms, 100 k-points, bands at 10 k-points): 8 s on 4 vCPUs (AMD EPYC).", "Together these used 5.7 vCPU-minutes."]}}